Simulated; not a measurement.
{"formula": "TiNbVSn", "space_group": "F-43m", "property": "band gap", "method": {"name": "HSE06, without phonons or spin–orbit coupling", "program": "dft", "known_error": "In our tests HSE06 and r²SCAN disagreed on which magnets are half-metals, as on Co₂MnSi and Co₂FeSi, and we have no test of one spin's gap against measurement."}, "notes": ["HSE06 exaggerates a metal's splitting of the spins, and can make a half-metal of one that really has no such gap, or no moments.", "The remaining notes are on the crystal's structure and ground state.", "r²SCAN can give a metal moments that are too large, or that the real one lacks, and can choose the wrong order."], "structure": {"cell": {"a": 6.521}, "sites": [["Ti", "4a", 0, 0, 0], ["Nb", "4c", 0.25, 0.25, 0.25], ["V", "4b", 0.5, 0.5, 0.5], ["Sn", "4d", 0.75, 0.75, 0.75]], "relaxed_in": "r²SCAN", "starting_structure": "a calculated one from the Alexandria database"}, "values": {"band_gap_eV": 0.0, "gap_of_one_spin_eV": 1.33}, "ground_state": {"method": "r²SCAN", "program": "dft", "energy_above_hull_meV_per_atom": 42, "band_gap_eV": 0.0, "band_gap_with_spin_orbit_eV": 0.0, "magnetic_order": "ferrimagnetic"}, "notes_on_the_results": {"notes": ["The bands touch, cross or nearly do, so any gap is under 0.05 eV.", "The band edges aren't followed once the gap has closed, so how far the bands overlap or have crossed is unknown.", "It is a half-metal in HSE06: the spin of the negative moments has a gap of 1.33 eV, with the Fermi level about 1.1 eV above the gap's lower edge.", "In r²SCAN it isn't a half-metal."]}, "run_times": {"this_property": ["HSE06 single point with band energies (4 atoms, 6×6×6 k-mesh, bands at 4 k-points, spin-polarised): 27 s on 16 vCPUs (AMD EPYC).", "HSE06 single point (4 atoms, 6×6×6 k-mesh, spin-polarised): 19 s on 16 vCPUs (AMD EPYC).", "Together these used 12 vCPU-minutes."]}}